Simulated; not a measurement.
{"formula": "ZrFe0.25Co0.75Si", "space_group": "Pnma", "property": "random alloy", "of": {"alloy": "ZrFe1-xCoxSi", "x": 0.75}, "method": {"name": "r²SCAN on a special quasirandom cell of 60 atoms, at 0 K and without the entropy of mixing", "program": "The DFT code, and icet 4.0 for the arrangement", "known_error": "We have no test on such alloys, and in our tests on eight alloys of two metals, the mixing energy missed the measured or fitted one by 17 meV per atom on average, and by 48 in Cu–Au."}, "notes": ["The cell's spins were started in the ferromagnetic order that was found for ZrCoSi, but any on Fe as they lie in ZrFeSi. No other start was tried, so a lower state may exist, and a real alloy's spins may be disordered. The mixing energy is taken from each end member's own lowest state, which for ZrFeSi is ferromagnetic.", "In our tests on metals, r²SCAN made strong magnets' moments 14% too large on average, and gave moments to many that have no magnetic order, which can also shift a mixing energy.", "r²SCAN puts the magnetic metals Cr, Fe and Co too low in energy beside many of their compounds, so one that has been made can seem unstable, most of all where that element is among its competing phases. In our tests, the formation energies of CoSb, Co₂P, Zr₂Co, HfCo₂, FeGe, FeSi and Cr₃Si lay about 0.1 to 0.2 eV per atom above measured ones, but those of Pt's alloys with Cr or Fe (CrPt₃, FePt, FePt₃ and Fe₃Pt) lay about as far below."], "caution": "Some of these results are doubtful; see the notes after them.", "values": {"mixing_energy_meV_per_atom": 19.4, "interaction_parameter_eV_per_shared_site": 0.31, "formation_energy_eV_per_atom": -0.767, "net_spin_moment_μB_per_atom": 0.25, "mean_sizes_of_spin_moments_in_atomic_spheres_μB": {"Co": 0.71, "Fe": 1.9}, "density_g_per_cm3": 6.6, "volume_Å3_per_atom": 14.87, "volume_above_vegards_law_percent": -0.5}, "structure": {"cell": {"a": 6.46, "b": 3.9, "c": 7.084}, "sites": [["Zr", "4c", -0.0012, 0.25, 0.1965], [{"Fe": 0.25, "Co": 0.75}, "4c", 0.3495, 0.25, 0.9329], ["Si", "4c", 0.2144, 0.25, 0.6043]], "relaxed_in": "r²SCAN", "starting_structure": "one between the relaxed ZrFeSi and ZrCoSi, both begun in the structure of ZrFeSi, which is a calculated one from the Materials Project"}, "ground_state": {"method": "r²SCAN", "program": "dft", "energy_above_hull_meV_per_atom": 19}, "notes_on_the_results": {"notes": ["Those differ slightly, which adds to the error of any difference between the runs, and can by itself fail a check.", "The mixing energy takes the end members on the cell's own k-points, and would be 19.4 meV per atom with them on their usual meshes. In our tests on small cells of metals, the k-points left errors of up to 4 meV per atom in the mixing energy.", "Of its spins, 2 of the 15 on Co ended against the net moment, and 2 of the 15 on Co had turned over.", "The structure is the supercell's average, in ZrFeSi's symmetry, and the atoms lie up to 0.13 Å from its sites. A learned potential took the relaxation's first steps, and DFT finished it.", "The formation energy is relative to ω-Zr (lower in r²SCAN than its usual form), ferromagnetic fcc Co (lower in r²SCAN than its usual form), ferromagnetic bcc Fe and diamond Si."]}, "run_times": {"this_property": ["r²SCAN single point, 23 runs: from 8 s (12 atoms, 54 k-points, spin-polarised) to 3.3 min (24 atoms, 135 k-points, spin-polarised, light settings) on 4 vCPUs, summing to 14 min.", "r²SCAN single point, 4 runs (24 atoms, spin-polarised, light settings): from 3 s to 4 s (both of those: 120 k-points) on one H100 GPU, summing to 14 s.", "r²SCAN single point, 13 runs (spin-polarised): from 7 s (12 atoms, 270 k-points, light settings) to 39 s (24 atoms, 120 k-points, light settings) on 16 vCPUs, summing to 4.0 min.", "r²SCAN relaxation, 5 runs (12 atoms): from 17 s (224 k-points, 6 steps) to 3.3 min (224 k-points, spin-polarised, 16 steps) on 4 vCPUs, summing to 6.3 min.", "r²SCAN relaxation, 3 runs (12 atoms, spin-polarised): from 4 s (216 k-points, 3 steps) to 6 s (224 k-points, 9 steps) on one H100 GPU, summing to 13 s.", "r²SCAN relaxation, 2 runs (spin-polarised): 28 s (12 atoms, 180 k-points, 7 steps) and 54 s (24 atoms, 120 k-points, 10 steps) on 16 vCPUs (AMD EPYC).", "r²SCAN single point (24 atoms, 126 k-points, spin-polarised, light settings): 32 s on one H100 GPU.", "r²SCAN single point (12 atoms, 240 k-points, spin-polarised, light settings): 5.5 min on 4 vCPUs (Intel Xeon 6975P-C).", "r²SCAN single point (24 atoms, 120 k-points, spin-polarised, light settings): 3.9 min on 16 vCPUs (AMD EPYC).", "r²SCAN single point with band energies, 4 runs (12 atoms, 480 k-points, spin-polarised): from 72 s (bands at 226 k-points) to 2.2 min (bands at 331 k-points) on 4 vCPUs (Intel Xeon), summing to 6.4 min.", "r²SCAN single point with band energies (12 atoms, 480 k-points, bands at 39 k-points, spin-polarised): 14 s on 16 vCPUs (AMD EPYC).", "The learned potential PET-OMat, first guess at the structure, which DFT may not use (12 atoms): 10 s on 4 vCPUs (Intel Xeon).", "r²SCAN single point, 3 runs (12 atoms): from 8 s (240 k-points, light settings) to 10 s (60 k-points, spin-polarised) on 4 vCPUs (AMD EPYC), summing to 27 s.", "r²SCAN single point, 28 runs (spin-polarised): from 8 s (12 atoms, 240 k-points, light settings) to 7.0 min (60 atoms, 120 k-points) on 16 vCPUs, summing to 17 min.", "r²SCAN relaxation, 7 runs: from 7 s (12 atoms, 90 k-points, spin-polarised, 2 steps) to 13 min (60 atoms, 48 k-points, spin-polarised, 8 steps) on 16 vCPUs, summing to 15 min.", "r²SCAN single point with band energies (12 atoms, 560 k-points, bands at 238 k-points, spin-polarised): 25 s on 16 vCPUs (AMD EPYC).", "The learned potential PET-OMat, relaxations of the shaken end members, with the choice of their supercell (60 atoms): 18 s on 4 vCPUs (Intel Xeon).", "icet and the learned potential PET-OMat, search for a special quasirandom structure, and its relaxation to start DFT from (60 atoms): 20 s on 4 vCPUs (Intel Xeon).", "Together these used 13 vCPU-hours and 59 s of an H100.", "Its runs, timed or not, include those on its pure end members."]}}